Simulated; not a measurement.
{"formula": "Ru3IrO8", "space_group": "Immm", "property": "optical response and colour of a metal", "method": {"name": "r²SCAN", "program": "dft", "known_error": "In our tests on 21 metals, its reflectance near 633 nm missed the measured one by 4 percentage points in the median, but by 19 to 28 in copper, TiN and AuAl₂, and in an earlier test by 38 in VN."}, "notes": ["The spectrum is that of independent particles, without local fields or spin–orbit coupling. The free electrons' damping isn't calculated, but taken as 0.1 eV. The transitions between bands are smeared by 0.1 eV, and their lifetimes, which would smooth peaks and dips, are left out.", "A reflectance is a flat surface's at normal incidence, and the colour is that of its mirror reflection in daylight. They and ε are means over polarisations. The film is free-standing and has that mean ε, and the sunlight is AM1.5G. The sphere is far smaller than the wavelength, and a value for a range is a mean over photon energy. The dip is the lowest clear local minimum from 390 to 750 nm, and its place is only rough.", "These are the figures of the magnetic order that is given, and can change much with that order. The plasma energy and colour can be far off if the moments are false.", "The lowest plasmon is taken as the first energy at which ε₁ rises through zero with an ε₂ under 2, or under 5 if that zero is sharp. The strongest peak of energy loss can lie far higher. Over 8 eV ε₁ often grazes zero, so the plasmon can be many eV wide, and another zero could have counted. Its energy hasn't been tested against measurement.", "The remaining notes are on the crystal's structure and ground state.", "Without a U, r²SCAN can turn an insulating oxide or halide with moments into a metal.", "The magnetic orders were compared without spin–orbit coupling, which is strong on Ru, and can change which is lowest.", "r²SCAN can give a metal moments that are too large, or that the real one lacks, and can choose the wrong order."], "structure": {"cell": {"a": 6.259, "b": 6.347, "c": 6.341}, "sites": [["Ru", "2a", 0, 0, 0], ["Ru", "4f", 0.2507, 0.5, 0], ["Ir", "2b", 0, 0.5, 0.5], ["O", "4i", 0, 0, 0.3058], ["O", "4j", 0.5, 0, 0.3061], ["O", "8n", 0.2496, 0.1941, 0]], "relaxed_in": "r²SCAN", "starting_structure": "an ordered model of a disordered alloy, made by putting other elements into a structure from the Materials Project or the Crystallography Open Database and relaxing it with the learned potential PET-OMat"}, "values": {"unscreened_plasma_energy_of_free_electrons_eV": 2.55, "least_unscreened_plasma_energy_over_polarisations_eV": 2.43, "polarisation_of_plasmon_and_onset": "none, as they are those of the mean ε", "lowest_plasmon_eV": 10.52, "interband_onset_eV": null, "reflectance_percent": {"450 nm": 21, "550 nm": 26, "633 nm": 46, "650 nm": 47}, "permittivity_at_633_nm": {"ε1": -2.5, "ε2": 7.8}, "dip_in_reflectance": {"wavelength_nm": 500, "reflectance_percent": 14}, "interband_ε2": {"0.5 eV": 32, "0.75 eV": 28, "1 eV": 20, "1.25 eV": 19, "1.5 eV": 15, "2 eV": 7.0, "3 eV": 5.1, "5 eV": 5.3}, "plasmonic_quality_−ε1/ε2_at_633_nm": 0.33, "colour_CIELAB": {"L*": 61, "a*": 22, "b*": 16, "C*": 27}, "sunlight_absorbed_by_an_opaque_piece_percent": 57, "daylight_through_a_10_nm_film_percent": 65, "width_of_hyperbolic_range_eV": 0.0, "absorption_of_a_small_sphere_in_water_um2_per_um3": {"400 to 700 nm": 20, "700 to 1350 nm": 9.1}, "mean_interband_ε2_from_800_to_2500_nm": 23}, "ground_state": {"method": "r²SCAN", "program": "dft", "energy_above_hull_meV_per_atom": 0, "magnetic_order": "ferrimagnetic"}, "notes_on_the_results": {"notes": ["The free electrons' plasma energy is 2.55 eV (2.6 along a, 2.4 along b and 2.6 along c). The mean ε₁ first rises through zero at 0.43 eV, but with an ε₂ of 37 that is too damped to count as a plasmon. The lowest zero that is sharp, or has little loss, is the plasmon at 10.52 eV.", "Up to 8 eV, the mean ε₂ of the transitions between bands has local peaks of 33 at 0.6 eV, 7.4 at 3.8 eV, 7.0 at 5.5 eV and 7.8 at 7.4 eV. It is already over 1 at 0.3 eV, the lowest energy that is looked at, so no onset is given. A clear window, in which it stays under 1 just above the plasmon, is looked for only where the plasmon lies under 5 eV.", "At 633 nm, depending on the polarisation, it reflects 43% along a, 46% along b and 50% along c, a contrast of 7 points.", "Between 0.5 and 5 eV, a small sphere of it in water absorbs with its most prominent peak at 2.15 eV, where its cross-section for each volume is 39 μm² per μm³ and ε is −1.3 + 4.5i for the polarisation that absorbs most. The sphere's plasmon needs ε₁ near −3.5 and a small ε₂.", "From 0.38 eV to 1.42 eV, ε₁ is negative for one polarisation and positive for another, and that is the widest of several such stretches. But to count as hyperbolic it has to be larger in size than ε₂ in both, and no such range is 0.05 eV wide. Within that stretch it comes nearest at 0.41 eV, where ε is −6.9 + 34i along a, 6.7 + 36i along b and −6.8 + 43i along c."]}, "run_times": {"this_property": ["r²SCAN single point with independent-particle optics (12 atoms, 9×9×9 k-mesh, 63 empty bands, spin-polarised): 38 min on 16 vCPUs (AMD EPYC)."]}}